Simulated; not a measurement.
{"formula": "FeTiO3", "space_group": "R-3", "property": "how the gap and the moments change with volume and pressure", "method": {"name": "a calculation under pressure, starting from the crystal as relaxed in RPBE", "program": "our DFT code", "run_in": "RPBE", "as_run": ["Our DFT code calculated the response to pressure, in RPBE."], "in_general": "The crystal is held at 2% less and more volume, or 1% if its gap is narrow, with its shape and atoms relaxed, in the ground state's own method and magnetic order. The gap is that method's own, and not a hybrid's. No slope counts where the two sides differ widely, as when another band edge or spin state takes over. Our DFT code or VASP gives each cell's forces, stress, moments and levels. Our DFT code relaxes the atoms, and our own scripts do so for VASP, whose stress they correct for its cutoff. They also choose the cells and take differences.", "caveats": ["The ground state's runs didn't search the filling of the open d or f shell, so a state of lower energy, perhaps with a gap, may have been missed."]}, "notes": ["Our DFT code calculated the response to pressure, in RPBE."], "structure": {"cell": {"a": 5.118, "c": 14.419}, "sites": [["Fe", "6c", 0, 0, 0.1499], ["Ti", "6c", 0, 0, 0.354], ["O", "18f", 0.0141, 0.3662, 0.9215]], "relaxed_in": "RPBE", "starting_structure": "a measured one from the Crystallography Open Database"}, "values": {"gap's_slope_with_the_logarithm_of_the_volume_in_eV": null, "gap's_slope_with_pressure_in_meV_per_GPa": null, "least_direct_gap's_slope_with_the_logarithm_of_the_volume_in_eV": null, "growth_of_the_moments_for_1%_more_volume_in_%": -0.04, "bulk_modulus_under_hydrostatic_pressure_in_GPa": 145}, "notes_on_the_results": {"notes": ["Under pressure: with 2% less and more volume (steps of 0.02 in ln V), and the shape and atoms relaxed, in the same magnetic order, the pressure changes by +3.03 and −2.76 GPa, which is a bulk modulus of 145 GPa. Each 1% of volume changes a by 0.24% and c by 0.49%.", "The integral of the spin density's size, which is 0.81 μB per atom, changes by +0.11% when squeezed and by −0.06% when stretched, so d ln m/d ln V is −0.04. The net moment doesn't change."]}, "run_times": {"this_calculation": ["Our DFT code, RPBE relaxation in a fixed cell, 9 runs (20 atoms, 432 k-points, spin-polarised): from 1.9 min (3 steps) to 4.5 min (6 steps) on 16 vCPUs (AMD EPYC), summing to 31 min."]}}